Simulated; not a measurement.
{"film": "amorphous In–Ga–Zn oxide (In:Ga:Zn = 10:1:1)", "defect": "an oxygen vacancy", "method": "Plane-wave PAW DFT in VASP 6.6.1, with the potentials In_d, Ga_d_GW, Zn, O and H, at 450 eV, in a periodic amorphous cell of about 72 metal atoms, made self-consistent at the one k-point (¼, ¼, ¼). Each run begins with a rough one in PBEsol, which in a charged cell gives a BRMIX warning, as it starts from neutral atoms. Every run is a single point at a structure that r²SCAN relaxed in our DFT code, in a cell that a learned potential had quenched. A defect's structure is a minimum from a search about one site. It needn't be the lowest there, nor its charge the stable one. The cell has one defect for about 100 O, and a uniform background cancels any charge. Its O are matched to the perfect film's by the least movement, which also names any vacant site, and a distance from the defect is from the nearest of that site and its H. r²SCAN and LAK are meta-GGAs, and HSE06 is a screened hybrid. A quadrupole coupling, as NMR sees it, is C_Q = eQV_zz/h, where V_zz is the largest principal value in size of the electric field gradient at the nucleus, with the atoms at rest and no spin. η is that tensor's asymmetry, from 0 to 1, and near 1 the sign of C_Q means little. Q is 2.85783 for ²H, −25.58 for ¹⁷O, 772 for ¹¹⁵In, 107 for ⁷¹Ga and 122 for ⁶⁷Zn, in mb (Pyykkö, Mol. Phys. 116, 1328, 2018), the last good to 8%. The cores are frozen, so their polarisation is left out. The atoms described are any H, any hydroxyl's O, the nearest metal to any H on metal and, where electrons are trapped, the nearby metal or pair of metals whose spheres gain most s electrons in r²SCAN. Beside an H, those must also match the metals that hold the electrons in our DFT code. If that leaves no O or no metal, the most changed one is added, which is that within 4 Å whose 1s level the defect moves most, up or down. In, Ga and Zn count as bonded to O within 2.65, 2.35 and 2.5 Å, and to H within 2.45, 2.2 and 2.25, and H to O within 1.3.", "film's_making": "The film is modelled by 7 cubic, periodic and stoichiometric cells of 177 atoms, with no surface and no hydrogen of their own. A learned potential cooled each from a melt, at 30 K/ps from 1,900 to 700 K, at no pressure. Most compositions were cooled more slowly, but those like this one then tend to crystallise. 1 more of this film's cells was dropped for beginning to crystallise. r²SCAN relaxed the cells to zero pressure, though a cube keeps a shear stress of about 1 GPa, and aged them: it put a vacancy (neutral, and +2) or a proton at each O, or a hydride beside each metal atom, relaxed, undid that and relaxed again, and kept any form that was over 0.04 eV lower with no O–O or metal–metal bond. A wider search can still find lower ones. A sputtered or ALD film isn't made so, and its structure may differ.", "known_errors": "Against PySCF's r²SCAN with all electrons in 11 small molecules, the gradients at In, Ga and Zn were on average 10 to 12% too small with the usual potentials, and 2 to 4% with semicore ones, which free the next s and p shells. With either they were about 4% too small at O, and 3% too large at H. In four cells of amorphous InGaZnO₄, semicore potentials raised In's by 10%, Ga's by 9% and Zn's by 4%. No value here is corrected for that. In five defects' cells with the usual potentials, a cutoff of 600 eV or four k-points moved an element's in r²SCAN by under 1% on average. No larger cell was tried, and no second code has repeated a film.", "lab_check": "Against seven measured couplings of Zn, Ga and O in crystalline oxides and hydroxides, r²SCAN's median miss was 20%, which misses our bar of 15%, LAK's 20% and HSE06's 18%. r²SCAN's were 20 to 26% too small at three Ga, 43% at the one Zn, and up to 17% too large at three O. With semicore potentials, which we tried afterwards, its median miss was 18%. We found none at In or H, or in a film.", "series": "Quadrupole couplings: oxygen vacancies in amorphous In–Ga–Zn oxide (In:Ga:Zn = 10:1:1)", "cell": {"name": "cell 6, site 133", "atoms_with_no_defect": "In60 Ga6 Zn6 O105", "side_Å": 13.31, "film's_density_g/cm³": 6.57}, "charge": "0", "metals_about_the_vacant_site_in_the_perfect_film": "In4", "atoms_within_4_Å_of_the_defect_or_described_below,_by_their_numbers_in_this_cell,_xyz_in_Å": "the vacant site: 0.00 0.00 0.00; In 25: -1.65 0.38 -0.32; In 36: 0.10 -1.85 0.66; In 8: 0.53 2.01 1.36; O 130: -0.76 1.12 -2.15; O 81: 1.11 -2.03 -1.46; In 2: 0.81 -0.37 -2.77; O 157: -1.43 2.52 0.48; O 74: 1.42 2.56 -0.42; O 164: -0.77 1.28 2.87; O 101: -0.51 -1.71 2.77; O 103: 2.14 -2.17 1.30; O 139: -3.11 -0.04 1.21; O 114: -2.94 -0.88 -1.48; O 158: 1.99 1.08 2.58; Zn 67: 2.79 -0.66 2.35; In 7: 0.61 2.89 -2.31; In 58: -2.19 -0.54 3.15", "about_this_form": ["In r²SCAN this form's highest filled level lies 0.3 to 0.7 eV under the conduction edge. "], "nuclei": [{"nucleus": "¹⁷O of atom 74", "is": "the most changed O within 4 Å", "neighbours_(and_how_many_O_each_metal_has)": "In at 2.06 Å (5 O), In at 2.09 Å (6 O), In at 2.09 Å (6 O)", "from_the_defect_Å": 2.95, "in_the_perfect_film": "In at 2.07 Å (6 O), In at 2.08 Å (6 O), In at 2.09 Å (6 O)", "moved_from_there_Å": 0.19, "in_the_perfect_film_in_r²SCAN": {"C_Q_MHz": 4.86, "η": 0.44}, "C_Q_MHz": {"r²SCAN": 4.86, "LAK": 4.36, "HSE06": 5.21}, "η": {"r²SCAN": 0.74, "LAK": 0.77, "HSE06": 0.71}}, {"nucleus": "¹¹⁵In of atom 36", "is": "a metal with a share of the trapped electrons", "neighbours": "O at 2.16, 2.21, 2.21 and 2.35 Å; nearest metal In at 3.00 Å", "from_the_defect_Å": 1.96, "in_the_perfect_film": "O at 2.09, 2.13, 2.15, 2.17 and 2.20 Å; nearest metal In at 3.32 Å", "moved_from_there_Å": 0.2, "s_electrons_gained_in_r²SCAN": 0.12, "in_the_perfect_film_in_r²SCAN": {"C_Q_MHz": 264, "η": 0.59}, "C_Q_MHz": {"r²SCAN": 267, "LAK": -276, "HSE06": 282}, "η": {"r²SCAN": 0.97, "LAK": 0.95, "HSE06": 0.99}}, {"nucleus": "¹¹⁵In of atom 25", "is": "a metal with a share of the trapped electrons", "neighbours": "O at 2.14, 2.15, 2.17 and 2.30 Å; nearest metal In at 3.00 Å", "from_the_defect_Å": 1.72, "in_the_perfect_film": "O at 2.11, 2.13, 2.13, 2.13 and 2.17 Å; nearest metal In at 3.17 Å", "moved_from_there_Å": 0.48, "s_electrons_gained_in_r²SCAN": 0.07, "in_the_perfect_film_in_r²SCAN": {"C_Q_MHz": 251, "η": 0.25}, "C_Q_MHz": {"r²SCAN": 132, "LAK": 117, "HSE06": 132}, "η": {"r²SCAN": 0.68, "LAK": 0.71, "HSE06": 0.7}}], "other_atoms_within_4_Å": {"columns": "the atom (and its neighbours), its distance from the defect in Å, C_Q in MHz in the perfect film in r²SCAN, the same here in r²SCAN, LAK and HSE06, and η here in r²SCAN", "rows": ["In 8 (5 O, was 6 O) 2.48 -211 315 311 334 0.50", "O 130 (In4) 2.54 1.43 -1.78 -1.62 -1.81 0.95", "O 81 (In4) 2.74 3.38 3.53 3.26 3.80 0.54", "In 2 (5 O, was 6 O) 2.91 -199 -174 -172 -186 0.94", "O 157 (In4) 2.94 -2.01 -2.13 -1.94 -2.24 0.32", "O 164 (In4) 3.24 2.03 2.34 2.15 2.54 0.27", "O 101 (In3) 3.29 2.92 2.66 -2.47 2.92 0.96", "O 103 (In3Zn) 3.31 -1.32 -1.56 -1.46 -1.60 0.46", "O 139 (In4) 3.34 2.32 2.44 2.28 2.55 0.93", "O 114 (In3) 3.40 4.38 4.03 3.70 4.38 0.10", "O 158 (In2Zn2) 3.43 1.57 1.69 1.64 1.70 0.24", "Zn 67 (4 O) 3.71 -17.6 -16.3 16.6 -17.0 0.98", "In 7 (6 O) 3.75 262 247 245 258 0.48", "In 58 (6 O) 3.88 -224 -230 -229 -242 0.74"]}, "run_times": ["r²SCAN ground state, with core levels and field gradients, in VASP, 2 runs (176 to 177 atoms): 648 to 793 s each on 16 vCPUs (AMD EPYC).", "LAK ground state, with core levels and field gradients, in VASP (176 atoms): 621 s on 16 vCPUs (AMD EPYC).", "HSE06 ground state, with core levels and field gradients, in VASP (176 atoms): 2,539 s on 16 vCPUs (Intel Xeon)."]}